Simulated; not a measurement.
{"formula": "C13H14Cl2F6N3P", "space_group": "P-1", "property": "electric field gradients and quadrupole couplings", "method": {"name": "r²SCAN+rVV10", "program": "dft", "known_error": "In our tests on 74 crystals, 83 quadrupole couplings of various elements lay typically 10% from the measured ones, and within 25% four times in five, though small ones can be far off."}, "notes": ["The gradients are for atoms at rest. Vzz is the tensor's principal value of largest size. A coupling is the size of eQVzz/h, for the isotope's tabulated quadrupole moment Q (Stone, IAEA, INDC(NDS)-0833, 2021). A site's number counts its element's sites in the structure's order.", "Our tests had no ²H, and no ¹⁴N in a molecule. Where water or a CH₃, NH₃ or NH₄ group turns, a measured coupling is an average, and can be far smaller.", "The remaining notes are on the crystal's structure and ground state.", "In a crystal of molecules, the gap in r²SCAN+rVV10 was typically 35 to 45% narrower than by G₀W₀ in our tests."], "caution": "Some of these results are doubtful; see the notes after them.", "values": {"sites": {"C1": {"Vzz_1e21_V_per_m2": 2.13, "asymmetry": 0.32}, "C2": {"Vzz_1e21_V_per_m2": 2.62, "asymmetry": 0.31}, "C3": {"Vzz_1e21_V_per_m2": 3.29, "asymmetry": 0.18}, "C4": {"Vzz_1e21_V_per_m2": -3.58, "asymmetry": 0.51}, "C5": {"Vzz_1e21_V_per_m2": -3.48, "asymmetry": 0.67}, "C6": {"Vzz_1e21_V_per_m2": 2.02, "asymmetry": 0.25}, "C7": {"Vzz_1e21_V_per_m2": -2.6, "asymmetry": 0.5}, "C8": {"Vzz_1e21_V_per_m2": -2.75, "asymmetry": 0.39}, "C9": {"Vzz_1e21_V_per_m2": 3.4, "asymmetry": 0.04}, "C10": {"Vzz_1e21_V_per_m2": 4.16, "asymmetry": 0.03}, "C11": {"Vzz_1e21_V_per_m2": 2.06, "asymmetry": 0.86}, "C12": {"Vzz_1e21_V_per_m2": 3.96, "asymmetry": 0.25}, "C13": {"Vzz_1e21_V_per_m2": -1.88, "asymmetry": 0.27}, "H1": {"Vzz_1e21_V_per_m2": 2.79, "asymmetry": 0.07, "isotope": "2H", "quadrupole_coupling_size_MHz": 0.193, "highest_NQR_line_MHz": 0.148}, "H2": {"Vzz_1e21_V_per_m2": 2.9, "asymmetry": 0.07, "isotope": "2H", "quadrupole_coupling_size_MHz": 0.2, "highest_NQR_line_MHz": 0.153}, "H3": {"Vzz_1e21_V_per_m2": 2.83, "asymmetry": 0.04, "isotope": "2H", "quadrupole_coupling_size_MHz": 0.196, "highest_NQR_line_MHz": 0.148}, "H4": {"Vzz_1e21_V_per_m2": 2.89, "asymmetry": 0.09, "isotope": "2H", "quadrupole_coupling_size_MHz": 0.2, "highest_NQR_line_MHz": 0.154}, "H5": {"Vzz_1e21_V_per_m2": 2.93, "asymmetry": 0.08, "isotope": "2H", "quadrupole_coupling_size_MHz": 0.203, "highest_NQR_line_MHz": 0.156}, "H6": {"Vzz_1e21_V_per_m2": 2.72, "asymmetry": 0.08, "isotope": "2H", "quadrupole_coupling_size_MHz": 0.188, "highest_NQR_line_MHz": 0.145}, "H7": {"Vzz_1e21_V_per_m2": 2.64, "asymmetry": 0.05, "isotope": "2H", "quadrupole_coupling_size_MHz": 0.183, "highest_NQR_line_MHz": 0.139}, "H8": {"Vzz_1e21_V_per_m2": 2.67, "asymmetry": 0.06, "isotope": "2H", "quadrupole_coupling_size_MHz": 0.184, "highest_NQR_line_MHz": 0.141}, "H9": {"Vzz_1e21_V_per_m2": 2.74, "asymmetry": 0.12, "isotope": "2H", "quadrupole_coupling_size_MHz": 0.189, "highest_NQR_line_MHz": 0.147}, "H10": {"Vzz_1e21_V_per_m2": 2.61, "asymmetry": 0.07, "isotope": "2H", "quadrupole_coupling_size_MHz": 0.18, "highest_NQR_line_MHz": 0.138}, "H11": {"Vzz_1e21_V_per_m2": 2.61, "asymmetry": 0.07, "isotope": "2H", "quadrupole_coupling_size_MHz": 0.18, "highest_NQR_line_MHz": 0.138}, "H12": {"Vzz_1e21_V_per_m2": 2.71, "asymmetry": 0.08, "isotope": "2H", "quadrupole_coupling_size_MHz": 0.187, "highest_NQR_line_MHz": 0.144}, "H13": {"Vzz_1e21_V_per_m2": 2.74, "asymmetry": 0.09, "isotope": "2H", "quadrupole_coupling_size_MHz": 0.189, "highest_NQR_line_MHz": 0.146}, "H14": {"Vzz_1e21_V_per_m2": 2.75, "asymmetry": 0.09, "isotope": "2H", "quadrupole_coupling_size_MHz": 0.19, "highest_NQR_line_MHz": 0.147}, "P": {"Vzz_1e21_V_per_m2": -0.52, "asymmetry": 0.1}, "N1": {"Vzz_1e21_V_per_m2": -9.27, "asymmetry": 0.25, "isotope": "14N", "quadrupole_coupling_size_MHz": 4.58, "highest_NQR_line_MHz": 3.73}, "N2": {"Vzz_1e21_V_per_m2": -4.2, "asymmetry": 0.02, "isotope": "14N", "quadrupole_coupling_size_MHz": 2.08, "highest_NQR_line_MHz": 1.57}, "N3": {"Vzz_1e21_V_per_m2": -4.04, "asymmetry": 0.06, "isotope": "14N", "quadrupole_coupling_size_MHz": 2.0, "highest_NQR_line_MHz": 1.53}, "Cl1": {"Vzz_1e21_V_per_m2": 35.5, "asymmetry": 0.16, "Vzz_axis": "towards a neighbouring C", "isotope": "35Cl", "quadrupole_coupling_size_MHz": 70.1, "highest_NQR_line_MHz": 35.2}, "Cl2": {"Vzz_1e21_V_per_m2": 34.8, "asymmetry": 0.12, "Vzz_axis": "towards a neighbouring C", "isotope": "35Cl", "quadrupole_coupling_size_MHz": 68.8, "highest_NQR_line_MHz": 34.5}, "F1": {"Vzz_1e21_V_per_m2": 19.3, "asymmetry": 0.01}, "F2": {"Vzz_1e21_V_per_m2": 19.2, "asymmetry": 0.04}, "F3": {"Vzz_1e21_V_per_m2": 19.1, "asymmetry": 0.03}, "F4": {"Vzz_1e21_V_per_m2": 18.9, "asymmetry": 0.04}, "F5": {"Vzz_1e21_V_per_m2": 18.9, "asymmetry": 0.04}, "F6": {"Vzz_1e21_V_per_m2": 19.2, "asymmetry": 0.01}}}, "structure": {"cell": {"a": 8.161, "b": 9.78, "c": 10.844, "alpha": 79.88, "beta": 76.77, "gamma": 69.75}, "sites": [["C", "2i", 0.0021, 0.3248, 0.0976], ["C", "2i", 0.0512, 0.6294, 0.6815], ["C", "2i", 0.0917, 0.2481, 0.3392], ["C", "2i", 0.0957, 0.5937, 0.8021], ["C", "2i", 0.1456, 0.2027, 0.1213], ["C", "2i", 0.1933, 0.1601, 0.2419], ["C", "2i", 0.2578, 0.8743, 0.7815], ["C", "2i", 0.2615, 0.8808, 0.6546], ["C", "2i", 0.3416, 0.0291, 0.2668], ["C", "2i", 0.4495, 0.7065, 0.9358], ["C", "2i", 0.4684, 0.1445, 0.6116], ["C", "2i", 0.4705, 0.7358, 0.4764], ["C", "2i", 0.4946, 0.6985, 0.704], ["H", "2i", 0.0333, 0.6467, 0.9961], ["H", "2i", 0.1269, 0.5627, 0.6053], ["H", "2i", 0.1267, 0.2169, 0.4331], ["H", "2i", 0.1638, 0.9399, 0.8527], ["H", "2i", 0.1735, 0.9539, 0.594], ["H", "2i", 0.3573, 0.6513, 0.992], ["H", "2i", 0.3714, 0.1216, 0.5705], ["H", "2i", 0.362, 0.7185, 0.4453], ["H", "2i", 0.3856, 0.3944, 0.303], ["H", "2i", 0.402, 0.1878, 0.7032], ["H", "2i", 0.4144, 0.966, 0.186], ["H", "2i", 0.4187, 0.3664, 0.5238], ["H", "2i", 0.4157, 0.3695, 0.0754], ["H", "2i", 0.4402, 0.7983, 0.9839], ["P", "2i", 0.1306, 0.7114, 0.2663], ["N", "2i", 0.3839, 0.9887, 0.3765], ["N", "2i", 0.4043, 0.7598, 0.81], ["N", "2i", 0.4103, 0.7704, 0.6084], ["Cl", "2i", 0.2642, 0.1023, 0.9939], ["Cl", "2i", 0.2824, 0.4471, 0.8268], ["F", "2i", 0.0682, 0.2963, 0.693], ["F", "2i", 0.0758, 0.8324, 0.1484], ["F", "2i", 0.0813, 0.8385, 0.3585], ["F", "2i", 0.1835, 0.5811, 0.1751], ["F", "2i", 0.1901, 0.5871, 0.3837], ["F", "2i", 0.3322, 0.717, 0.2267]], "relaxed_in": "r²SCAN+rVV10", "starting_structure": "a measured one from the Crystallography Open Database"}, "ground_state": {"method": "r²SCAN+rVV10", "program": "dft", "energy_above_hull_meV_per_atom": 230, "magnetic_order": "none"}, "notes_on_the_results": {"notes": ["By Löwdin's projections, Cl1's p orbital along the axis of Vzz holds 1.28 electrons, and the two across it 1.93 each on average; Cl2's p orbital along the axis of Vzz holds 1.27 electrons, and the two across it 1.93 each on average. These counts move charge from anions to cations, so they compare only between sites with like neighbours, and to about 0.03 electron. In our tests such counts followed large changes of a gradient, but not always those of about 10%.", "Where the asymmetry is near 1, Vzz's sign and axis say little.", "The remaining notes are on the crystal's structure and ground state.", "Its volume ends 6% smaller than in the measured structure from which it began. The calculation leaves out thermal and zero-point expansion."]}, "run_times": {"this_property": ["r²SCAN+rVV10 single point with electric field gradients (78 atoms, 60 k-points): 52 s on 16 vCPUs (Intel Xeon).", "r²SCAN+rVV10 single point (78 atoms, 60 k-points): 93 s on 16 vCPUs (Intel Xeon).", "Together these used 39 vCPU-minutes."]}}